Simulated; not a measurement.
{"formula": "MnZrF6·5H2O", "space_group": "C2", "property": "band gap", "method": {"name": "HSE06, without phonons or spin–orbit coupling", "program": "dft", "known_error": "We have no test on such salts of divalent manganese, and in our tests on ten ionic halides without moments, to which it gave 4 to 6 eV, HSE06 was 1.1 to 2.6 eV narrower than the measured band gap."}, "notes": ["Excitations within a partly filled d shell can absorb light far below this gap.", "Coordinates of k are in the reciprocal axes of the conventional cell.", "The remaining notes are on the crystal's structure and ground state.", "r²SCAN+U+rVV10 can choose the wrong magnetic order, or give one to a crystal that really has none."], "values": {"band_gap_eV": 5.73, "gap_type": "direct", "valence_top_at": "Γ", "conduction_bottom_at": "Γ", "least_direct_gap_eV": 5.73, "sizes_of_the_largest_moments_within_atomic_spheres_μB": {"Mn": 4.26}}, "structure": {"cell": {"a": 15.563, "b": 7.482, "c": 8.67, "beta": 122.87}, "sites": [["Mn", "4c", 0.2284, 0.0005, 0.771], ["Zr", "2a", 0, 0.2499, 0], ["Zr", "2a", 0, 0.7515, 0], ["O", "4c", 0.1226, 0.488, 0.503], ["O", "4c", 0.1286, 0.7693, 0.7163], ["O", "4c", 0.128, 0.2261, 0.7118], ["O", "4c", 0.2061, 0.9988, 0.5087], ["O", "4c", 0.2449, 0.5004, 0.9465], ["H", "4c", 0.0659, 0.2133, 0.7157], ["H", "4c", 0.0675, 0.7906, 0.7211], ["H", "4c", 0.076, 0.4896, 0.3689], ["H", "4c", 0.1145, 0.3109, 0.6128], ["H", "4c", 0.1143, 0.6031, 0.5467], ["H", "4c", 0.1407, 0.9762, 0.3959], ["H", "4c", 0.1694, 0.6789, 0.812], ["H", "4c", 0.1943, 0.0018, 0.0613], ["H", "4c", 0.2064, 0.3931, 0.8783], ["H", "4c", 0.239, 0.4908, 0.515], ["F", "4c", 0.0097, 0.5014, 0.1435], ["F", "4c", 0.0203, 0.1839, 0.2437], ["F", "4c", 0.0248, 0.8187, 0.2484], ["F", "4c", 0.0897, 1.0003, 0.0683], ["F", "4c", 0.1501, 0.6866, 0.1136], ["F", "4c", 0.1503, 0.315, 0.1129]], "relaxed_in": "r²SCAN+U+rVV10 (U = 1.7 eV on Mn)", "starting_structure": "a calculated one from the Materials Project"}, "ground_state": {"method": "r²SCAN+U+rVV10", "program": "dft", "energy_above_hull_meV_per_atom": 0, "band_gap_eV": 4.5, "magnetic_order": "antiferromagnetic"}, "notes_on_the_results": {"notes": ["The valence bands are as high at the zone-boundary point k = (0.5, 0.5, −0.5), to within 0.01 eV."]}, "run_times": {"this_property": ["HSE06 single point with band energies (46 atoms, 16 k-points, bands at 6 k-points, spin-polarised): 2.1 min on 16 vCPUs (AMD EPYC)."]}}